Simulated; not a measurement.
{"formula": "Be2Am2GeO7", "space_group": "P-42_1m", "property": "Bader charges", "method": {"name": "r²SCAN, with Bader's analysis of the density", "program": "our DFT code", "known_error": "In our tests on over 100 crystals, our DFT code's and VASP's mean charges of an element differed by 0.01 e in the median, and by about 0.3 e at most, in perchlorates, where our DFT code's match a calculation with all the electrons."}, "notes": ["Sites are numbered by element in the order of the structure's list, and are given only where an element's atoms differ by 0.05 e or more.", "A Bader charge is not an oxidation state: in a salt it's usually smaller, and in an alloy it also counts how the atoms share the space.", "Our own script averages the atoms' charges, and gives any maximum of the density on a bond between two like atoms of a non-metal or metalloid to those atoms.", "The values leave out spin–orbit coupling.", "The remaining notes are on the crystal's structure and ground state.", "Nearly all the compounds of Am from which the hull is built are copies of like elements' compounds, so a missing competing phase is likelier than usual.", "A partly filled 5f shell has several states in r²SCAN, and a calculation can end in one that is up to 0.1 eV per atom above the lowest, with another gap and another ranking of the magnetic orders. In our tests against measurement, r²SCAN bound trivalent americium too weakly, by about 0.8 eV for each Am atom, and tetravalent by 0.4. So it can make americium divalent where it really isn't.", "The ground state's moments on americium are the spins alone, without the orbital moments that spin–orbit coupling brings. In trivalent americium, the usual kind, the orbital moment cancels the spin, so americium may really have no moment.", "r²SCAN puts the filled 5f levels of americium too high and the empty ones too low, so the real gap may be much wider than r²SCAN's, as it was by 1.5 to 2 eV in our tests of three dioxides.", "The ground state's two gaps alone don't show whether spin–orbit coupling has inverted the bands.", "With spin–orbit coupling a gap in r²SCAN is usually too narrow, unless the bands are inverted, so it needn't be nearer the real one than the gap without.", "r²SCAN can choose the wrong magnetic order, or give one to a crystal that really has none."], "caution": "The crystal's structure or ground state is in some doubt; see the notes after the results.", "structure": {"cell": {"a": 7.563, "c": 4.895}, "sites": [["Be", "4e", 0.1341, 0.6341, 0.0408], ["Am", "4e", 0.3405, 0.8405, 0.4999], ["Ge", "2a", 0, 0, 0], ["O", "2c", 0, 0.5, 0.1731], ["O", "4e", 0.142, 0.642, 0.7181], ["O", "8f", 0.077, 0.826, 0.2032]], "relaxed_in": "r²SCAN", "starting_structure": "a guess, made by putting other elements into another crystal's structure, with its cell estimated from like compounds, by learned potentials and a fit to DFT's volumes"}, "values": {"mean_charges_e": {"Be": 1.76, "Am": 2.15, "Ge": 2.48, "O": -1.47}, "charges_of_unlike_sites_e": {"O1": -1.56, "O2": -1.5, "O3": -1.43}, "mean_basin_volumes_Å3": {"Be": 1.4, "Am": 17.3, "Ge": 7.3, "O": 13.6}}, "ground_state": {"method": "r²SCAN", "program": "our DFT code", "energy_above_hull_meV_per_atom": 0, "magnetic_order": "ferromagnetic", "kind_of_order_is_decided_in_this_method": false}, "notes_on_the_results": {"notes": ["The remaining notes are on the crystal's structure and ground state.", "One compound that might be among its lowest competing phases, Am₂Ge₂O₇ (structure by analogy, space group P-1, with 132 atoms in its primitive cell), went uncalculated, so the energy above the hull may be too low.", "The magnetic order is undecided, since the lowest states are too close to rank with confidence.", "The gap depends on the order: in r²SCAN and on the same k-points, another state, with a net moment of 6.0 μB per formula unit, has a gap that is 0.09 eV wider."]}, "run_times": {"this_property": ["Our DFT code, r²SCAN single point with Bader charges (24 atoms, 128 k-points, spin-polarised): 2.0 min on 16 vCPUs (Intel Xeon)."]}}